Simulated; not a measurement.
{"formula": "GeF2", "space_group": "P2_12_12_1", "property": "lattice thermal conductivity", "of": {"temperature_K": 600}, "method": {"name": "the phonons' Boltzmann equation with three-phonon, four-phonon and isotope scattering, and wave-like tunnelling between branches, on forces from r²SCAN+rVV10", "program": "The DFT code, phono3py 4.13 and FourPhonon 1.3, with our own scripts for the force constants", "known_error": "In our tests near 300 K, some in PBEsol, crystals that were too anharmonic for this method or had imaginary modes came out at 0.3 to 4 times the measured value."}, "notes": ["An element's sites are numbered in the order in which the structure lists them.", "Wavevectors q are in the reciprocal axes of the conventional cell.", "The remaining notes are on the crystal's structure and ground state.", "The gap of a halide in r²SCAN+rVV10 is typically 25 to 35% too narrow, by our tests."], "caution": "Some of these results are doubtful; see the notes after them.", "values": {"conductivity_W_per_m_K": null}, "structure": {"cell": {"a": 4.458, "b": 5.118, "c": 8.02}, "sites": [["Ge", "4a", 0.2479, 0.0052, 0.1271], ["F", "4a", 0.0399, 0.5886, 0.5275], ["F", "4a", 0.0691, 0.2337, 0.2841]], "relaxed_in": "r²SCAN+rVV10", "starting_structure": "a measured one from the Crystallography Open Database"}, "ground_state": {"method": "r²SCAN+rVV10", "program": "dft", "energy_above_hull_meV_per_atom": 21, "magnetic_order": "none"}, "notes_on_the_results": {"notes": ["The conductivity isn't settled, since in displacements as large as thermal motion's at 600 K the cubic forces are 30.3% of the harmonic ones, and we trust force constants of the lattice at rest only up to 30%. The fitted force constants give no imaginary phonon.", "Its phonons' widths are on average 33.6% of their frequencies, counting none as over 100%, where we trust this perturbation theory only up to 8%. Without four-phonon scattering, whose calculated rates are unsure once they are so high, the mean width would be 19.3%. Much of the heat would pass by tunnelling between modes, which this method overestimates in a crystal of weakly bound layers, chains or molecules. The solution itself came to 0.79 W/(m K), as a mean over directions. That and the figures below may be far off, and count as no values. In our tests, crystals that were too anharmonic mostly came out at 0.4 to 0.9 times their measured conductivities, but CuI at 4 times. The force constants were fitted to the forces in 118 randomly displaced supercells, with Born charges found by perturbation theory with r²SCAN.", "By direction, the solution came to 0.61 W/(m K) along a, 0.88 along b and 0.87 along c. The lowest isn't settled, since much of it is tunnelling between modes, which this method overestimates across weakly bound layers or chains. The middle principal value, 0.87, may be too high, since 78% of it is tunnelling between modes, which this method overestimates across weakly bound chains or molecules.", "The heat capacity is 2.63 MJ/(m³ K). In displacements as large as classical thermal motion's, the cubic forces are 30% of the harmonic ones. The strongest bonds set that figure, which says little of a loosely held atom. Over all the modes, most of which carry little heat, the phonons' widths are on average 33.6% of their frequencies, and would be 19.3% without four-phonon scattering. Four-phonon collisions make 41% of the scattering of those that carry the heat.", "Half of the heat is carried by phonons below 43 cm⁻¹, and nine tenths below 429, in a spectrum that reaches 593 and whose widest gap runs from 285 to 348. Half is carried by free paths of over 0.55 nm, in modes that hold 2.3% of the heat capacity. Half is carried by phonons that are faster than 1.7 km/s, and half by those that live longer than 0.40 ps. These medians follow whichever modes still carry the heat, so more scattering can raise them.", "By frequency, in steps of 100 cm⁻¹ from zero, the shares of the heat are 69, 9, 5, 4, 8 and 5%. By branch, counted from the lowest at each wavevector, the first 6 carry 24, 18, 16, 3, 4 and 2%, and the other 30 together 34%.", "These are the 8 modes with the largest shares of the heat on this mesh of 693 wavevectors, each with its number of equivalent wavevectors, its frequency, speed and lifetime, and their joint share: branch 1 at q = (0, 0, 1/7), ×2, 4 cm⁻¹, 3.8 km/s, 7.3 ps, 6.2%; branch 2 at q = (1/11, 1/9, 1/7), ×8, 23 cm⁻¹, 2.1 km/s, 2.1 ps, 2.0%; branch 3 at q = (1/11, 0, 0), ×2, 17 cm⁻¹, 2.5 km/s, 4.4 ps, 2.0%; branch 3 at q = (0, 1/9, 0), ×2, 24 cm⁻¹, 3.2 km/s, 2.4 ps, 1.9%; branch 3 at q = (0, 0, 1/7), ×2, 18 cm⁻¹, 3.0 km/s, 3.7 ps, 1.9%; branch 2 at q = (1/11, 0, 1/7), ×4, 21 cm⁻¹, 2.2 km/s, 2.9 ps, 1.7%; branch 1 at q = (1/11, 0, 0), ×2, 7 cm⁻¹, 1.9 km/s, 6.3 ps, 1.6%; branch 2 at q = (0, 1/9, 1/7), ×4, 18 cm⁻¹, 1.9 km/s, 3.1 ps, 1.4%. The modes nearest Γ also stand for the longer waves that the mesh misses, so their shares, and those of the lowest frequencies, depend on the mesh. The four-phonon rates are sampled at random, so the lifetime and share of a mode that is scattered mostly that way can be far off.", "It would be 16% higher without four-phonon scattering, the same with one isotope of each element, and the same by relaxation times, which treat every collision as resisting the flow. Tunnelling between modes gives 78% of it, or 0.62 W/(m K), which is left out of the shares of the heat above. Our own correction for the longest sound waves, which phono3py's mesh samples poorly, gives 2% of the conductivity. In grains of 100 nm, whose walls scatter every phonon, it is 0.78 W/(m K), or 99% as much. Of the heat in those grains, tunnelling aside, half is carried below 45 cm⁻¹ and nine tenths below 430, and the lowest three branches carry 56%. Tunnelling isn't calculated again for the mean values without four-phonon scattering, with one isotope of each element and in grains, but is held at 0.62 W/(m K).", "By the fitted force constants, the lowest optical mode at Γ is 47 cm⁻¹, with 72% of its kinetic energy on Ge and 28% on F (21% on F2); and the lowest mode of the waves that double the cell, at q = (0, 0, 1/2), is 35 cm⁻¹, moving the atoms mostly along a, with 59% of its kinetic energy on Ge and 41% on F (24% on F2 and 17% on F1). Under 40 cm⁻¹ the fit can be off by tens of cm⁻¹, and can hide a weak instability.", "At 600 K its phonons are strongly damped. Heat then also shifts their frequencies, which is left out, and can change the value by a third or more.", "A separate calculation of its harmonic spectrum, by frozen waves, found no imaginary mode at its own wavevectors.", "The remaining notes are on the crystal's structure and ground state.", "Its volume ends 9% smaller than in the measured structure from which it began. The calculation leaves out thermal and zero-point expansion."]}, "run_times": {"this_property": ["Drawing of randomly displaced supercells: 2 s on 4 vCPUs (Intel Xeon).", "r²SCAN+rVV10 single point, 40 runs: from 12 s to 21 s (both of those: 36 atoms, 2×2×2 k-mesh) on 4 vCPUs (AMD EPYC), summing to 11 min.", "r²SCAN+rVV10 single point, 82 runs: from 6 s (60 atoms, 4 k-points) to 19 s (60 atoms, 2×2×2 k-mesh) on 16 vCPUs, summing to 14 min.", "r²SCAN DFPT permittivity and Born charges with their ground state (12 atoms, 48 k-points, further k-points of its own for the field's response): 9 s on 16 vCPUs (AMD EPYC).", "phono3py and FourPhonon, phonon Boltzmann transport with three-phonon scattering and randomly sampled four-phonon processes, after a fit of force constants to given forces (12 atoms, 693 three-phonon q-points): 3.7 min on 16 vCPUs (AMD EPYC).", "Together these used 5.5 vCPU-hours."]}}